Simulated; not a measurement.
{"formula": "Rb2IrAgH6", "space_group": "P-3m1", "property": "orbital make-up of the electronic states", "method": {"name": "r²SCAN, with Löwdin's projections of the states", "program": "our DFT code", "known_error": "In our tests on 61 crystals, our DFT code and VASP agreed within 0.05 eV on a centre and 1 point on a share nine times in ten, but another choice of orbitals often changes a share by 10 to 60% of itself, and typically moves a centre by 0.1 eV, or by 0.3 for an early metal's d and 0.7 for a metal's p."}, "notes": ["Our DFT code projects the states on free atoms' orbitals, made orthogonal by Löwdin's method, and our own script averages over energy, so counts and shares are approximate.", "A shell's centre is the mean energy of the middle 80% of its filled states, over all its element's atoms, and its marks are the means around their 10% and 90% points. Its count includes its share of the bonds, so a formally empty shell has one too.", "Energies are from the valence-band top, and states are counted down to −12 eV, or −17 for Rb 4p. A shell may have gaps between its marks, so its centre is a mean and needn't be a level. Weight in a distant band can pull a mark far out, and the centre too.", "The shares of the highest filled and the lowest empty state are means over any states that are degenerate with them. Those within 0.3 eV can differ, since a flatter band nearby can outweigh that state.", "These states are calculated without spin–orbit coupling, which would split Ir 5d and Rb 4p.", "The remaining notes are on the crystal's structure and ground state.", "The gap in r²SCAN is typically 20 to 30% too narrow, by our tests.", "With spin–orbit coupling a gap in r²SCAN is usually too narrow, so it needn't be nearer the real one than the gap without."], "caution": "Some of these results are doubtful; see the notes after them.", "structure": {"cell": {"a": 5.96, "c": 5.358}, "sites": [["Rb", "2d", "1/3", "2/3", 0.2339], ["Ir", "1a", 0, 0, 0], ["Ag", "1b", 0, 0, 0.5], ["H", "6i", 0.1361, 0.8639, 0.8279]], "relaxed_in": "r²SCAN", "starting_structure": "a calculated one from the Alexandria database"}, "values": {"filled_shells": {"Rb 4p": {"electrons_per_atom": 6.0, "centre_eV": -10.32, "lower_mark_eV": -10.5, "upper_mark_eV": -10.2}, "Ir 5d": {"electrons_per_atom": 8.1, "centre_eV": -1.47, "lower_mark_eV": -4.7, "upper_mark_eV": 0.0}, "Ag 4d": {"electrons_per_atom": 9.9, "centre_eV": -2.47, "lower_mark_eV": -3.8, "upper_mark_eV": -0.7}, "H 1s": {"electrons_per_atom": 1.3, "centre_eV": -2.78, "lower_mark_eV": -5.6, "upper_mark_eV": -0.5}}, "shares_within_0.3_eV_of_the_valence_band_top_percent": {"Ir 5d": 61, "Ag 4d": 18, "H 1s": 18, "the rest": 3}, "shares_within_0.3_eV_of_the_conduction_band_bottom_percent": {"H 1s": 24, "Ir 5d": 21, "the rest": 55}, "shares_of_the_highest_filled_state_percent": {"Ir 5d": 85, "Ag 4d": 14, "the rest": 1}, "shares_of_the_lowest_empty_state_percent": {"Ir 5d": 22, "H 1s": 21, "the rest": 58}}, "ground_state": {"method": "r²SCAN", "program": "our DFT code", "energy_above_hull_meV_per_atom": 14, "magnetic_order": "none"}, "notes_on_the_results": {"notes": ["The highest energy at which Rb 4p holds most of the states is −10.16 eV, and the next band begins 3.60 eV above that.", "The rest of the states lies in shells that aren't named, such as most elements' outer s, or in no orbital, as between the atoms. At the conduction-band bottom it is so large that the named shells are a poor description. Most metals' empty p shells aren't projected on, so their neighbours' counts and shares take in part of that weight."]}, "run_times": {"this_property": ["Our DFT code, r²SCAN single point with density of states (10 atoms, 5×5×5 k-mesh, 11×11×11 k-mesh for the density of states): 14 s on 16 vCPUs (Intel Xeon)."]}}